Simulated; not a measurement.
{"formula": "Li2CaHfSe4", "space_group": "P2/m", "property": "relaxed structure and formation energy", "method": {"name": "r²SCAN", "program": "dft", "known_error": "On compounds other than oxides and halides in our tests, it missed measured formation enthalpies by 0.06 eV per atom and volumes by 1.6% on average. Its competing phases and elements may have used any of our builds. Put on one zero, their energies agreed within 0.13 meV per atom in nine of ten, but about one magnetic run in fifty ended in another state."}, "notes": ["A learned potential took the relaxation's first steps, and DFT finished it. No distortion of lower symmetry was looked for, except any that an order of spins or orbitals brings, so the crystal may be unstable against one.", "The values with spin–orbit coupling rest on a further run, with no atom moved. All the others leave it out.", "The hull is built from a list of measured and predicted phases of these elements, in the same method. Most of those were relaxed by a learned potential and then loosely by DFT, which in a few left the potential's cell as it was.", "In our tests the cohesive energies of 22 transition metals missed by 0.4 eV per atom on average, and a compound carries its elements' errors in proportion.", "A label such as Li1 counts that element's sites, in the structure's order.", "The formation energy is relative to bcc Li, fcc Ca, hcp Hf and trigonal Se.", "Our list of phases has no other structure of this formula, so none was compared.", "The gap in r²SCAN is typically 20 to 30% too narrow, by our tests.", "With spin–orbit coupling a gap in r²SCAN is usually too narrow, so it needn't be nearer the real one than the gap without."], "structure": {"cell": {"a": 6.796, "b": 3.943, "c": 6.952, "beta": 109.02}, "sites": [["Li", "1a", 0, 0, 0], ["Li", "1f", 0, 0.5, 0.5], ["Ca", "1e", 0.5, 0.5, 0], ["Hf", "1g", 0.5, 0, 0.5], ["Se", "2m", 0.2517, 0, 0.7267], ["Se", "2n", 0.257, 0.5, 0.2712]], "relaxed_in": "r²SCAN", "before_relaxation": {"source": "a calculated one from the Alexandria database", "space_group": "P2/m", "cell": {"a": 6.809, "b": 3.951, "c": 6.971, "beta": 108.97}, "sites": [["Li", "1a", 0, 0, 0], ["Li", "1f", 0, 0.5, 0.5], ["Ca", "1e", 0.5, 0.5, 0], ["Hf", "1g", 0.5, 0, 0.5], ["Se", "2m", 0.25, 0, 0.7263], ["Se", "2n", 0.2557, 0.5, 0.2712]]}}, "values": {"formation_energy_eV_per_atom": -1.678, "energy_above_hull_meV_per_atom": 49, "cohesive_energy_eV_per_atom": 4.39, "band_gap_eV": 1.12, "gap_is_direct": true, "least_direct_gap_eV": 1.12, "density_g_per_cm3": 5.17, "volume_Å3_per_atom": 22.01, "magnetic_order": "none", "formation_energy_with_spin_orbit_eV_per_atom": -1.677, "band_gap_with_spin_orbit_eV": 1.02, "least_direct_gap_with_spin_orbit_eV": 1.02, "dimensions_of_bonding": 3, "is_polar": false, "nearest_neighbours_Å": {"Hf–Se": 2.66, "Li–Se": 2.72, "Ca–Se": 2.87}, "neighbours": {"Li1": "6 Se (4 at 2.89 and 2 at 2.94 Å) [LiSe₆ octahedron, angles 86 to 94°]", "Li2": "6 Se (2 at 2.72 and 4 at 2.75 Å) [LiSe₆ octahedron, angles 86 to 94°]", "Ca": "6 Se (4 at 2.87 and 2 at 2.88 Å) [CaSe₆ octahedron, angles 85 to 95°]", "Hf": "6 Se (2 at 2.66 and 4 at 2.73 Å) [HfSe₆ octahedron]", "Se1": "1 Hf at 2.66 Å, 3 Li (2 at 2.75 and 1 at 2.94 Å) and 2 Ca at 2.87 Å", "Se2": "3 Li (1 at 2.72 and 2 at 2.89 Å), 2 Hf at 2.73 Å and 1 Ca at 2.88 Å"}, "shortest_distances_of_other_pairs_Å": {"Li–Ca": 3.93, "Li–Hf": 3.93, "Li–Li": 3.94, "Ca–Ca": 3.94, "Hf–Hf": 3.94, "Ca–Hf": 4.0}, "lowest_mixture_of_other_formulas": [{"formula": "Li2HfSe3", "space_group": "C2/m", "share_of_atoms": 0.75, "formation_energy_eV_per_atom": -1.529, "structure_is_from": "Alexandria"}, {"formula": "CaSe", "space_group": "Fm-3m", "share_of_atoms": 0.25, "formation_energy_eV_per_atom": -2.324, "structure_is_from": "the Materials Project"}], "energy_above_that_mixture_meV_per_atom": 49}, "notes_on_the_results": {"notes": ["Through its 6 Se, Li1 shares edges with 6 Li, 4 Ca and 2 Hf, and corners with 6 Hf. Through its 6 Se, Li2 shares edges with 6 Li, 2 Ca and 4 Hf, and corners with 6 Ca. Through its 6 Se, Ca shares edges with 6 Li, 2 Ca and 4 Hf, and corners with 6 Li. Through its 6 Se, Hf shares edges with 6 Li, 4 Ca and 2 Hf, and corners with 6 Li.", "No moments survive from a start with parallel spins.", "The band gap is direct, at Γ."]}, "run_times": {"relaxation_and_ground_state": ["The learned potential PET-MAD, first guess at the structure, which DFT may not use (8 atoms): 13 s on 4 vCPUs (Intel Xeon).", "r²SCAN single point, 3 runs (8 atoms): from 6 s (32 k-points) to 22 s (240 k-points) on 4 vCPUs (Intel Xeon), summing to 45 s.", "r²SCAN relaxation (8 atoms, 54 k-points, 5 steps): 19 s on 4 vCPUs (Intel Xeon).", "r²SCAN single point with band energies, 2 runs (8 atoms, 54 k-points): 16 s (bands at 16 k-points) and 32 s (bands at 115 k-points) on 4 vCPUs (Intel Xeon).", "r²SCAN+SOC single point with band energies (8 atoms, 32 k-points, bands at 11 k-points): 16 s on 4 vCPUs (Intel Xeon).", "r²SCAN+SOC single point with band energies (8 atoms, 32 k-points, with a search for the band edges over many further k-points): 7 s on 16 vCPUs (Intel Xeon).", "Together these used 11 vCPU-minutes."]}}